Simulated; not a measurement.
{"material": "amorphous Al₆₁Hf₃₉ oxide", "family": "amorphous high-κ oxides", "design": {"base": "Al", "second": "Hf", "second_percent": 39, "third": null, "third_percent": 0, "fourth": null, "fourth_percent": 0, "nitrogen": 0}, "nominal_atomic_percent": {"Al": 22.63, "Hf": 14.47, "O": 62.89}, "method": "One cell of this glass, which learned potentials quenched from the melt and DFT then relaxed. One cell's values scatter about the glass's. Springs kept the hot anions from pairing. So fast a quench leaves more disorder than a real glass has, and the composition may really crystallise or unmix. VASP then calculated the cells in r²SCAN+rVV10 at one k-point, without spin. A cell counts as relaxed if no force is over 0.15 eV/Å. A learned potential proposes how the ions follow a strain or a field, and directions in which it slides are pinned. That can leave one cell's modulus a fifth too high. The moduli are Voigt's averages, an upper bound. Neighbours are counted within 1.32 times the cation's usual distance to its three nearest anions, and their means are over the cations. The mean bond length averages each kind of bond's median. The formation energy is from the elements' crystals and molecules, whose runs had their own cutoff and k-meshes, with no correction. The electrons' responses are plain r²SCAN's. The spectrum is of independent electrons on a finer mesh, with the empty bands raised by HSE06's shift. Tauc's line is fitted where α is 30,000 to 200,000 per cm, and no gap is given where it ends well below the cells' lowest transitions. The index is at 633 nm, from ε∞ in a finite field, with that spectrum's dispersion.", "check_against_measurements": {"summary": "Against measurements on dense films and bulk glasses of oxides and oxynitrides, this method's mean error, and its root-mean-square error in a change, were: density 1% low and 5% (45 cases); Young's modulus 18% low and 21% (29 cases); index 1% high and 3% (34 cases); dielectric constant κ 3% low and 37% (76 cases); Tauc gap 13% low and 23% (31 cases, and 1 with no value). Over amorphous materials of all sorts, they were 1% high and 2% for 50 bond lengths, and 1% high and 13% for 53 coordination numbers. No formation energy or thermal conductivity was compared.", "properties": {"density": {"bar": "met", "least_change_taken_as_resolved": "12%"}, "Young's modulus": {"bar": "missed, with an error in a change of 21% (23% among films), against a bar of 11% and 64% for predicting no change", "least_change_taken_as_resolved": "26%"}, "refractive index": {"bar": "missed, with an error in a change of 4.1% among films, against a bar of 3.5% and 19% for predicting no change", "least_change_taken_as_resolved": "7%"}, "dielectric constant κ": {"bar": "missed, with an error in a change of 37% (45% among films), against a bar of 15% and 90% for predicting no change", "least_change_taken_as_resolved": "57%"}, "Tauc gap": {"bar": "missed, with an error in a change of 23%, against a bar of 9% and 39% for predicting no change", "least_change_taken_as_resolved": "26%"}, "mean bond length": {"bar": "missed, with an error in a change of 2.7% among films, against a bar of 2% and 22% for predicting no change", "least_change_taken_as_resolved": "4%"}, "mean coordination number": {"bar": "missed, with an error in a change of 13% (15% among films), against a bar of 10% and 69% for predicting no change", "least_change_taken_as_resolved": "17%"}}}, "atoms_in_the_cell": {"Al": 22, "Hf": 14, "O": 61}, "density_g_per_cm3": 6.02, "youngs_modulus_gpa": 132.043, "mean_coordination": 5.167, "mean_bond_length_angstrom": 1.937, "formation_energy_ev_per_atom": -3.419, "static_dielectric_constant": 12.825, "refractive_index": 1.857, "tauc_gap_ev": 5.873, "bulk_modulus_gpa": 110.801, "shear_modulus_gpa": 50.732, "electronic_dielectric_constant": 3.375, "hse06_gap_between_levels_at_gamma_ev": 5.706, "failures": [], "structure_from_the_learned_potential": {"cubic_cell_side_angstrom": 10.389, "positions_angstrom": {"Al": [[1.089, 1.985, 1.393], [1.169, 0.977, 4.564], [0.205, 6.118, 4.877], [9.713, 4.481, 7.315], [3.598, 3.79, 8.253], [3.151, 6.732, 4.679], [5.119, 1.78, 4.322], [1.332, 3.208, 6.081], [3.826, 8.132, 1.883], [8.897, 9.102, 2.118], [1.045, 2.083, 9.066], [7.233, 5.156, 5.607], [0.768, 5.099, 1.857], [1.205, 9.574, 2.485], [3.549, 0.729, 9.693], [0.536, 8.748, 5.013], [3.599, 1.045, 6.928], [8.673, 2.378, 0.868], [4.141, 4.404, 5.268], [3.946, 9.388, 4.698], [2.417, 8.826, 7.535], [9.507, 7.797, 7.3]], "Hf": [[2.824, 6.292, 9.795], [6.334, 10.279, 9.326], [3.434, 4.177, 2.237], [9.312, 6.598, 9.928], [6.625, 2.591, 7.065], [6.435, 7.513, 0.576], [6.345, 0.168, 2.211], [9.172, 0.457, 7.019], [6.124, 4.406, 10.069], [7.307, 8.188, 5.104], [8.652, 2.325, 3.91], [5.207, 7.068, 7.451], [0.641, 9.298, 9.744], [8.233, 5.422, 2.62]], "O": [[4.718, 5.512, 8.709], [5.466, 8.625, 5.65], [2.327, 5.809, 1.458], [2.158, 1.412, 0.177], [8.268, 9.104, 6.757], [6.539, 5.501, 1.509], [5.073, 1.611, 6.061], [0.972, 0.96, 2.759], [4.304, 6.177, 5.857], [2.506, 9.735, 9.047], [1.559, 3.503, 2.104], [8.435, 7.388, 1.454], [8.409, 1.009, 2.021], [2.429, 9.006, 1.388], [2.852, 2.016, 8.346], [9.861, 5.173, 0.726], [8.828, 3.485, 2.226], [10.26, 8.691, 3.297], [10.274, 2.349, 0.144], [4.14, 3.114, 3.848], [3.206, 7.383, 8.027], [3.782, 7.927, 3.645], [4.55, 3.793, 0.72], [4.684, 0.221, 3.646], [9.686, 6.101, 7.994], [1.019, 7.278, 9.88], [7.603, 9.334, 3.421], [7.377, 9.548, 0.601], [6.624, 1.85, 3.482], [8.205, 4.228, 4.417], [9.277, 8.468, 9.029], [3.302, 9.735, 6.361], [0.192, 2.522, 4.723], [0.715, 8.656, 7.103], [2.256, 1.647, 5.796], [8.082, 1.683, 5.816], [2.018, 9.714, 4.22], [5.834, 4.063, 5.725], [3.004, 3.942, 6.548], [0.399, 4.786, 5.938], [10.233, 0.018, 5.345], [1.555, 7.22, 5.061], [7.006, 6.626, 6.632], [8.01, 4.135, 7.069], [5.088, 0.605, 0.433], [7.236, 6.42, 4.127], [7.362, 6.099, 9.624], [5.949, 8.323, 9.04], [10.268, 9.675, 1.083], [0.322, 3.04, 7.683], [7.393, 2.95, 10.27], [4.713, 0.414, 8.316], [0.146, 0.578, 8.549], [3.083, 5.198, 3.961], [5.313, 3.17, 8.468], [10.273, 5.722, 3.227], [5.488, 8.7, 1.948], [4.371, 7.006, 0.584], [7.537, 1.06, 8.22], [2.326, 4.473, 9.279], [9.49, 7.378, 5.505]]}}, "structure_relaxed_by_dft": {"cubic_cell_side_angstrom": 10.392, "positions_angstrom": {"Al": [[1.082, 1.982, 1.392], [1.171, 0.981, 4.574], [0.203, 6.116, 4.876], [9.712, 4.483, 7.32], [3.602, 3.788, 8.264], [3.147, 6.734, 4.689], [5.122, 1.791, 4.327], [1.335, 3.211, 6.087], [3.816, 8.123, 1.882], [8.888, 9.113, 2.118], [1.046, 2.087, 9.07], [7.236, 5.15, 5.592], [0.775, 5.109, 1.85], [1.192, 9.579, 2.492], [3.559, 0.728, 9.698], [0.528, 8.753, 5.017], [3.605, 1.043, 6.935], [8.668, 2.371, 0.864], [4.136, 4.406, 5.267], [3.945, 9.39, 4.697], [2.417, 8.823, 7.526], [9.51, 7.8, 7.306]], "Hf": [[2.828, 6.291, 9.792], [6.343, 10.286, 9.329], [3.437, 4.19, 2.238], [9.313, 6.625, 9.938], [6.63, 2.583, 7.06], [6.431, 7.525, 0.577], [6.334, 0.169, 2.218], [9.176, 0.45, 7.03], [6.137, 4.414, 10.061], [7.313, 8.181, 5.107], [8.664, 2.312, 3.912], [5.217, 7.07, 7.461], [0.671, 9.316, 9.768], [8.244, 5.414, 2.615]], "O": [[4.713, 5.509, 8.717], [5.468, 8.622, 5.652], [2.336, 5.823, 1.457], [2.138, 1.374, 0.176], [8.266, 9.098, 6.761], [6.551, 5.503, 1.504], [5.076, 1.613, 6.063], [0.971, 0.967, 2.769], [4.305, 6.173, 5.862], [2.527, 9.73, 9.038], [1.564, 3.509, 2.075], [8.438, 7.4, 1.451], [8.415, 0.998, 2.029], [2.415, 9.007, 1.389], [2.858, 2.014, 8.361], [9.86, 5.189, 0.73], [8.825, 3.477, 2.221], [10.25, 8.698, 3.302], [10.273, 2.351, 0.14], [4.134, 3.116, 3.842], [3.212, 7.385, 8.029], [3.773, 7.928, 3.645], [4.561, 3.816, 0.72], [4.686, 0.226, 3.654], [9.675, 6.107, 8.001], [1.022, 7.286, 9.879], [7.588, 9.324, 3.422], [7.368, 9.546, 0.612], [6.63, 1.852, 3.493], [8.223, 4.223, 4.412], [9.3, 8.492, 9.033], [3.315, 9.733, 6.364], [0.201, 2.528, 4.733], [0.714, 8.662, 7.085], [2.255, 1.64, 5.815], [8.092, 1.681, 5.818], [2.012, 9.718, 4.227], [5.838, 4.054, 5.701], [3.009, 3.938, 6.556], [0.4, 4.79, 5.946], [10.225, 0.024, 5.342], [1.55, 7.225, 5.063], [7.002, 6.614, 6.629], [8.007, 4.135, 7.07], [5.082, 0.604, 0.436], [7.247, 6.415, 4.125], [7.356, 6.113, 9.623], [5.947, 8.331, 9.039], [10.266, 9.687, 1.094], [0.328, 3.046, 7.69], [7.395, 2.936, 10.254], [4.73, 0.426, 8.318], [0.162, 0.578, 8.545], [3.066, 5.198, 3.965], [5.321, 3.177, 8.466], [10.282, 5.725, 3.223], [5.472, 8.707, 1.948], [4.375, 7.013, 0.575], [7.547, 1.053, 8.214], [2.326, 4.466, 9.293], [9.485, 7.373, 5.506]]}}, "run_times": ["melt and quench on the learned potential PET-MAD-S 1.6 (with VASP's single points, to correct its pressure), 4 runs (97 atoms): 3,658 to 5,774 s each on 4 vCPUs (Intel Xeon).", "r²SCAN+rVV10 relaxation in VASP, 6 runs (97 atoms): 252 to 741 s each on 16 vCPUs (AMD EPYC, Intel Xeon).", "r²SCAN response to a field in VASP, 4 runs (97 atoms): 584 to 1,893 s each on 16 vCPUs (AMD EPYC, Intel Xeon).", "r²SCAN+rVV10 force constants in VASP, 4 runs (97 atoms): 416 to 608 s each on 16 vCPUs (AMD EPYC, Intel Xeon).", "r²SCAN+rVV10 elastic constants in VASP, 6 runs (97 atoms): 645 to 1,373 s each on 16 vCPUs (AMD EPYC, Intel Xeon).", "HSE06 levels in VASP, 4 runs (97 atoms): 119 to 187 s each on 16 vCPUs (AMD EPYC).", "r²SCAN optical spectrum in VASP, 4 runs (97 atoms): 352 to 665 s each on 16 vCPUs (AMD EPYC, Intel Xeon).", "melt and quench on the learned potential PET-MAD-S 1.6, 2 runs (97 atoms): 4,999 to 6,193 s each on 4 vCPUs (AMD EPYC)."]}